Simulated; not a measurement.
{"formula": "ScPt2B", "space_group": "P6_222", "property": "optical response and colour of a metal", "method": {"name": "r²SCAN", "program": "dft", "known_error": "In our tests on 21 metals, its reflectance near 633 nm missed the measured one by 4 percentage points in the median, but by 19 to 28 in copper, TiN and AuAl₂, and in an earlier test by 38 in VN."}, "notes": ["The spectrum is that of independent particles, without local fields or spin–orbit coupling. The free electrons' damping isn't calculated, but taken as 0.1 eV. The transitions between bands are smeared by 0.1 eV, and their lifetimes, which would smooth peaks and dips, are left out.", "A reflectance is a flat surface's at normal incidence, and the colour is that of its mirror reflection in daylight. They and ε are means over polarisations. The film is free-standing and has that mean ε, and the sunlight is AM1.5G. The sphere is far smaller than the wavelength, and a value for a range is a mean over photon energy. The dip is the lowest clear local minimum from 390 to 750 nm, and its place is only rough."], "caution": "Some of these results are doubtful; see the notes after them.", "structure": {"cell": {"a": 5.135, "c": 7.914}, "sites": [["Sc", "3c", 0.5, 0, 0], ["Pt", "6i", 0.1515, 0.303, 0], ["B", "3d", 0.5, 0, 0.5]], "relaxed_in": "r²SCAN", "starting_structure": "a calculated one, made by putting other elements into a structure from the Materials Project or the Crystallography Open Database and relaxing it with the learned potential PET-OMat"}, "values": {"unscreened_plasma_energy_of_free_electrons_eV": null, "polarisation_of_plasmon_and_onset": "none, as they are those of the mean ε", "lowest_plasmon_eV": null, "interband_onset_eV": null, "reflectance_percent": {"450 nm": 43, "550 nm": 49, "633 nm": 53, "650 nm": 52}, "permittivity_at_633_nm": {"ε1": 6.2, "ε2": 23}, "dip_in_reflectance": {"wavelength_nm": 410, "reflectance_percent": 42}, "interband_ε2": {"0.5 eV": 31, "0.75 eV": 30, "1 eV": 39, "1.25 eV": 29, "1.5 eV": 20, "2 eV": 22, "3 eV": 14, "5 eV": 11}, "colour_CIELAB": {"L*": 75, "a*": 1, "b*": 6, "C*": 6}, "sunlight_absorbed_by_an_opaque_piece_percent": 49, "daylight_through_a_10_nm_film_percent": 24, "width_of_hyperbolic_range_eV": 0.0, "absorption_of_a_small_sphere_in_water_um2_per_um3": {"400 to 700 nm": 12, "700 to 1350 nm": 4.4}, "mean_interband_ε2_from_800_to_2500_nm": 31}, "ground_state": {"method": "r²SCAN", "program": "dft", "energy_above_hull_meV_per_atom": 10, "magnetic_order": "none"}, "notes_on_the_results": {"notes": ["In this method it is a semimetal, whose few free carriers depend on how the Fermi level is smeared. Their plasma energy comes out about 1.3 eV (1.0 across c and 1.7 along c), which is too rough to count as a value, and the plasmon gets none either.", "Up to 8 eV, the mean ε₂ of the transitions between bands has local peaks of 39 at 1.0 eV and 19 at 3.5 eV. It is already over 1 at 0.3 eV, the lowest energy that is looked at, so no onset is given.", "The absorption of a small sphere of it in water has no strong, clear peak between 0.5 and 5 eV, but rises to 49 μm² per μm³ by 5 eV. The sphere's plasmon needs ε₁ near −3.5 and a small ε₂.", "From 3.65 eV to 4.28 eV, ε₁ is negative for one polarisation and positive for another, and that is the widest of several such stretches. But to count as hyperbolic it has to be larger in size than ε₂ in both, and no such range is 0.05 eV wide. Within that stretch it comes nearest at 3.80 eV, where ε is −1.5 + 16i across c and 3.8 + 12i along c.", "The remaining notes are on the crystal's structure and ground state.", "Spin–orbit coupling takes the ground state's density of states at the Fermi level from 0.16 to 0.09 per eV per atom."]}, "run_times": {"this_property": ["r²SCAN single point with independent-particle optics (12 atoms, 486 k-points, 177 bands, k·p interpolation between the k-points): 2.0 min on 4 vCPUs (AMD EPYC)."]}}